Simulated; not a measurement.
{"material": "amorphous Ti₀.₆Ga₀.₄O₁.₃₁N₀.₃₃ on GaN", "family": "amorphous insulators on GaN and silicon carbide", "design": {"channel": "GaN", "host": "Ti", "guest": "Ga", "share": 0.4, "nitrogen": 0.2}, "what": "one cell of amorphous Ti₀.₆Ga₀.₄O₁.₃₁N₀.₃₃", "formula": "Ga17Ti26N15O55", "method": "Quenched from the melt with the learned potential PET-MAD, which also gave the vibrations, and relaxed with its cell in r²SCAN (our DFT code). The gap with vibrations is from one snapshot, so its difference from the gap at rest is noisy. A gap is at Γ. It passes over one filled level for every 20 anions, and up to as many empty ones that are spread over fewer than ten atoms. The optical permittivity is from r²SCAN in VASP.", "check_against_measurements": {"summary": "Barriers for holes were compared with 18 photoemission values from three groups, mostly of simple oxides on GaN. A change of insulator within one group's values was 0.63 eV off, against 1.03 eV for predicting no change, but among the metal oxides alone it was hardly better than predicting no change. Barriers for electrons failed the same check (1.6 eV off, no better than no change), and oxynitrides, the interface's own dipole and the other properties are unchecked.", "properties": {"barrier for holes": {"bar": "missed, with an error in a change of 0.63 eV, where 0.5 was allowed and predicting no change gives 1.03", "least_change_taken_as_resolved": "0.65 eV"}}, "failed": {"barrier for electrons": "an error in a change of 1.63 eV, against a bar of 0.50 and 1.60 for predicting no change"}}, "known_limit": "Against 12 measured cases on GaN and SiC, ten of this method's conduction edges were within about 0.8 eV, as often high as low. MgO's was about 3 eV too low, and that of an oxide of Al and Ti 1.5 eV too high. So a change in the barrier for electrons between insulators was no better than predicting none.", "caveats": ["By our own rule, a cell is partly crystallised if its cations' strongest Bragg peak is over half a perfect crystal's. Glassy ones have 0.15 to 0.4 of it, and some lie between.", "The hybrid's gaps of these glasses can miss those of real films by about 2 eV either way. Silica's is 9.9 eV against a measured 8.9 (Afanas'ev and Stesmans, 2000), and MgO's barriers on GaN are 2.3 eV for holes and 0.1 for electrons, against a measured 1.2 and 2.8 (Supardan and colleagues, 2019)."], "quench_ps": 15.3, "partly_crystallised": false, "density_g_cm3": 3.884, "optical_permittivity_zz": 4.456, "gap_ev": {"r2scan": 2.782, "hse06": 3.707, "dielectric_dependent_pbe0": 4.24, "dielectric_dependent_pbe0_with_vibrations": 4.32}, "cations": {"Ga": {"anions_around": 4.294, "median_bond_angstrom": 1.898}, "Ti": {"anions_around": 5.346, "median_bond_angstrom": 1.938}}, "largest_force_left_ev_angstrom": 0.044, "structure_from_learned_potential": {"lattice_angstrom": [[11.508, 0.0, 0.0], [0.0, 11.508, 0.0], [0.0, 0.0, 11.508]], "sites_fractional": [["O", 0.4723, 0.6606, 0.6243], ["O", 0.2856, 0.1843, 0.1502], ["O", 0.9097, 0.1635, 0.6116], ["Ti", 0.8834, 0.3284, 0.6257], ["O", 0.1893, 0.6993, 0.2158], ["Ti", 0.6149, 0.9915, 0.594], ["Ti", 0.47, 0.4509, 0.3104], ["O", 0.4949, 0.5305, 0.4517], ["Ti", 0.1001, 0.1714, 0.6224], ["Ti", 0.2482, 0.565, 0.1545], ["O", 0.1132, 0.8249, 0.9347], ["O", 0.472, 0.0343, 0.0613], ["N", 0.5261, 0.3146, 0.0361], ["N", 0.9771, 0.6746, 0.0646], ["O", 0.7426, 0.2364, 0.2464], ["Ti", 0.831, 0.9999, 0.9941], ["Ga", 0.0604, 0.6742, 0.916], ["Ti", 0.5986, 0.936, 0.0685], ["O", 0.1176, 0.0754, 0.2833], ["Ti", 0.2333, 0.1556, 0.8342], ["O", 0.2777, 0.8601, 0.0778], ["Ga", 0.605, 0.873, 0.3266], ["Ga", 0.2753, 0.0818, 0.2741], ["Ti", 0.3653, 0.7888, 0.2079], ["O", 0.8334, 0.7339, 0.5735], ["N", 0.9484, 0.487, 0.6239], ["O", 0.8681, 0.0655, 0.183], ["O", 0.1821, 0.4246, 0.1005], ["Ga", 0.2801, 0.8755, 0.9152], ["O", 0.3849, 0.6472, 0.1122], ["N", 0.211, 0.6055, 0.9652], ["O", 0.8837, 0.092, 0.4003], ["Ga", 0.8486, 0.7963, 0.4266], ["O", 0.7284, 0.3366, 0.5963], ["N", 0.8848, 0.3293, 0.7927], ["O", 0.3756, 0.1805, 0.9036], ["Ti", 0.9387, 0.5035, 0.8062], ["O", 0.6235, 0.3166, 0.824], ["Ga", 0.9606, 0.6489, 0.6182], ["N", 0.9465, 0.6721, 0.7887], ["O", 0.7737, 0.8789, 0.0923], ["Ga", 0.1222, 0.7969, 0.1045], ["N", 0.8912, 0.92, 0.866], ["O", 0.5801, 0.1365, 0.6572], ["O", 0.2426, 0.2044, 0.6818], ["Ti", 0.8283, 0.8153, 0.7455], ["Ti", 0.9137, 0.0196, 0.546], ["Ga", 0.4949, 0.207, 0.4148], ["Ga", 0.1186, 0.4508, 0.6172], ["N", 0.1395, 0.2601, 0.9398], ["O", 0.0504, 0.1248, 0.7741], ["O", 0.2598, 0.8868, 0.5397], ["Ti", 0.4209, 0.4895, 0.592], ["O", 0.7488, 0.6529, 0.0879], ["Ga", 0.7168, 0.5982, 0.2518], ["Ti", 0.4916, 0.4068, 0.8939], ["O", 0.0876, 0.0483, 0.5326], ["N", 0.9852, 0.8908, 0.426], ["O", 0.9955, 0.4704, 0.9598], ["O", 0.6343, 0.7006, 0.3645], ["O", 0.7524, 0.9149, 0.3752], ["O", 0.627, 0.1122, 0.4386], ["O", 0.6315, 0.0118, 0.2234], ["O", 0.0023, 0.8806, 0.1755], ["Ti", 0.6567, 0.6659, 0.9384], ["Ga", 0.3716, 0.9425, 0.4468], ["O", 0.5167, 0.8309, 0.1956], ["O", 0.2682, 0.4831, 0.5801], ["O", 0.7846, 0.5228, 0.904], ["N", 0.6897, 0.7412, 0.7926], ["O", 0.0093, 0.2705, 0.1765], ["Ti", 0.876, 0.7693, 0.1472], ["O", 0.3868, 0.7212, 0.3588], ["Ga", 0.3771, 0.6373, 0.9468], ["O", 0.4811, 0.4212, 0.7192], ["Ti", 0.5018, 0.7046, 0.4595], ["O", 0.5811, 0.7993, 0.9872], ["O", 0.5394, 0.9133, 0.6998], ["Ti", 0.875, 0.5312, 0.0638], ["O", 0.0959, 0.6994, 0.556], ["O", 0.3324, 0.4146, 0.897], ["O", 0.4813, 0.3191, 0.5332], ["Ti", 0.1807, 0.4429, 0.9279], ["Ti", 0.871, 0.2244, 0.1364], ["O", 0.11, 0.4625, 0.7792], ["N", 0.2127, 0.9956, 0.837], ["Ga", 0.5227, 0.7624, 0.7472], ["N", 0.5236, 0.8853, 0.4729], ["Ti", 0.7333, 0.0873, 0.319], ["O", 0.8469, 0.4944, 0.2086], ["O", 0.3858, 0.7696, 0.8506], ["O", 0.0596, 0.3122, 0.5587], ["O", 0.0032, 0.8974, 0.6662], ["O", 0.9008, 0.1539, 0.9851], ["Ti", 0.4266, 0.184, 0.0491], ["Ga", 0.1509, 0.2669, 0.1039], ["Ti", 0.9866, 0.0012, 0.2956], ["Ga", 0.7566, 0.3575, 0.8939], ["O", 0.7788, 0.3407, 0.0513], ["Ga", 0.9907, 0.2345, 0.8779], ["O", 0.6837, 0.0338, 0.9681], ["N", 0.5058, 0.2931, 0.2775], ["Ti", 0.6248, 0.3385, 0.1681], ["O", 0.7749, 0.9541, 0.6233], ["O", 0.8456, 0.7052, 0.2935], ["O", 0.3219, 0.485, 0.2681], ["Ti", 0.5883, 0.2913, 0.6582], ["Ga", 0.0507, 0.9524, 0.8187], ["O", 0.3649, 0.1085, 0.4091], ["N", 0.5974, 0.491, 0.2194], ["Ti", 0.1075, 0.8565, 0.5405], ["N", 0.5253, 0.5655, 0.9171], ["O", 0.3157, 0.9274, 0.2914]]}, "structure_after_r2scan": {"lattice_angstrom": [[11.339, -0.162, 0.071], [-0.162, 11.655, 0.015], [0.071, 0.015, 11.389]], "sites_fractional": [["O", 0.4658, 0.685, 0.6343], ["O", 0.2889, 0.192, 0.156], ["O", 0.9008, 0.1635, 0.6049], ["Ti", 0.8818, 0.3216, 0.6249], ["O", 0.1831, 0.6632, 0.2413], ["Ti", 0.6144, 0.9944, 0.593], ["Ti", 0.4827, 0.4113, 0.3575], ["O", 0.4881, 0.5348, 0.4782], ["Ti", 0.1268, 0.177, 0.6264], ["Ti", 0.2726, 0.5401, 0.2012], ["O", 0.1295, 0.823, 0.8467], ["O", 0.4751, 0.0632, 0.0608], ["N", 0.5474, 0.3529, 0.0393], ["N", 0.9611, 0.6845, 0.0484], ["O", 0.7588, 0.2293, 0.25], ["Ti", 0.836, 0.9979, 0.9901], ["Ga", 0.046, 0.6967, 0.8919], ["Ti", 0.5919, 0.9511, 0.0634], ["O", 0.1182, 0.0696, 0.2765], ["Ti", 0.2558, 0.1753, 0.8542], ["O", 0.254, 0.8311, 0.0799], ["Ga", 0.6061, 0.8722, 0.318], ["Ga", 0.2762, 0.0739, 0.2679], ["Ti", 0.355, 0.785, 0.2084], ["O", 0.8204, 0.7329, 0.5668], ["N", 0.9409, 0.4837, 0.6189], ["O", 0.8754, 0.0567, 0.1761], ["O", 0.2034, 0.4309, 0.1079], ["Ga", 0.2705, 0.8757, 0.9173], ["O", 0.3808, 0.6316, 0.1197], ["N", 0.1819, 0.6283, 0.9729], ["O", 0.8921, 0.0766, 0.3965], ["Ga", 0.852, 0.7908, 0.4195], ["O", 0.7276, 0.3394, 0.5945], ["N", 0.8824, 0.3262, 0.7933], ["O", 0.387, 0.2459, 0.9267], ["Ti", 0.932, 0.501, 0.8029], ["O", 0.613, 0.3244, 0.8121], ["Ga", 0.9404, 0.643, 0.612], ["N", 0.9244, 0.6668, 0.7814], ["O", 0.767, 0.8768, 0.0842], ["Ga", 0.1192, 0.7264, 0.1088], ["N", 0.8965, 0.9182, 0.8646], ["O", 0.5741, 0.1422, 0.646], ["O", 0.2691, 0.2016, 0.693], ["Ti", 0.8233, 0.8204, 0.7406], ["Ti", 0.9262, 0.0223, 0.5497], ["Ga", 0.5147, 0.176, 0.3859], ["Ga", 0.1117, 0.4637, 0.6165], ["N", 0.1443, 0.2805, 0.9358], ["O", 0.0566, 0.129, 0.7683], ["O", 0.2613, 0.8831, 0.547], ["Ti", 0.4095, 0.5294, 0.6201], ["O", 0.7317, 0.6535, 0.0941], ["Ga", 0.7121, 0.5952, 0.2581], ["Ti", 0.4859, 0.4046, 0.8957], ["O", 0.0971, 0.0578, 0.534], ["N", 0.9937, 0.8831, 0.4263], ["O", 0.9885, 0.4702, 0.9656], ["O", 0.6274, 0.7031, 0.3585], ["O", 0.7674, 0.898, 0.3369], ["O", 0.6433, 0.0947, 0.4348], ["O", 0.6302, 0.0121, 0.2187], ["O", 0.0034, 0.8606, 0.1784], ["Ti", 0.6428, 0.6806, 0.9456], ["Ga", 0.3714, 0.9361, 0.4459], ["O", 0.505, 0.8355, 0.191], ["O", 0.2599, 0.509, 0.5836], ["O", 0.7781, 0.5112, 0.9073], ["N", 0.6845, 0.7541, 0.7953], ["O", 0.0176, 0.2747, 0.1764], ["Ti", 0.8651, 0.7737, 0.149], ["O", 0.382, 0.7146, 0.3593], ["Ga", 0.3624, 0.6308, 0.9484], ["O", 0.4638, 0.4092, 0.7], ["Ti", 0.4995, 0.7059, 0.4591], ["O", 0.566, 0.8154, 0.9818], ["O", 0.5319, 0.926, 0.7045], ["Ti", 0.8639, 0.5369, 0.0505], ["O", 0.0856, 0.6956, 0.5626], ["O", 0.326, 0.4671, 0.8921], ["O", 0.5077, 0.3043, 0.486], ["Ti", 0.1682, 0.4677, 0.9332], ["Ti", 0.8821, 0.2159, 0.132], ["O", 0.1028, 0.4769, 0.7809], ["N", 0.22, 0.0231, 0.8856], ["Ga", 0.5162, 0.7803, 0.7614], ["N", 0.5266, 0.885, 0.4684], ["Ti", 0.7505, 0.0787, 0.3098], ["O", 0.8162, 0.4718, 0.1848], ["O", 0.3759, 0.7692, 0.8561], ["O", 0.0701, 0.3138, 0.5763], ["O", 0.0005, 0.9073, 0.6623], ["O", 0.9214, 0.1442, 0.9826], ["Ti", 0.4468, 0.2138, 0.0821], ["Ga", 0.16, 0.274, 0.1014], ["Ti", 0.9917, 0.9834, 0.2896], ["Ga", 0.7468, 0.3455, 0.8923], ["O", 0.7769, 0.306, 0.0427], ["Ga", 0.9967, 0.2381, 0.873], ["O", 0.6883, 0.0394, 0.9634], ["N", 0.5156, 0.263, 0.2454], ["Ti", 0.651, 0.3482, 0.1733], ["O", 0.772, 0.9507, 0.6181], ["O", 0.8504, 0.6863, 0.2933], ["O", 0.3362, 0.4507, 0.3111], ["Ti", 0.5798, 0.2942, 0.6425], ["Ga", 0.0594, 0.9654, 0.8182], ["O", 0.3711, 0.0968, 0.4014], ["N", 0.6051, 0.4729, 0.2708], ["Ti", 0.1063, 0.8484, 0.5458], ["N", 0.5233, 0.5758, 0.9115], ["O", 0.3063, 0.9183, 0.2917]]}, "run_times": ["r²SCAN and HSE06 on the channel's crystal in our DFT code (4 atoms): 11 s on 16 vCPUs (Intel Xeon).", "melt, quench and vibrations of the glass with PET-MAD, 6 runs (113 atoms): 3,117 to 3,287 s each on 4 vCPUs (AMD EPYC).", "r²SCAN relaxation of the glass in our DFT code, 6 runs (113 atoms): 217 to 838 s each on 16 vCPUs (AMD EPYC, Intel Xeon).", "levels of the glass in our DFT code, once with HSE06 and twice with dielectric-dependent PBE0, 6 runs (113 atoms): 338 to 875 s each on 16 vCPUs (AMD EPYC, Intel Xeon).", "melt and quench of the insulator on the channel with PET-MAD, 10 runs (295 atoms): 1,272 to 5,015 s each on 16 vCPUs (AMD EPYC).", "r²SCAN relaxation of the stack in our DFT code, 10 runs (385 atoms): 365 to 771 s each on 16 vCPUs (AMD EPYC, Intel Xeon)."]}